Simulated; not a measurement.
{"formula": "C13H18N4O2", "space_group": "P-1", "property": "electric field gradients and quadrupole couplings", "method": {"name": "r²SCAN+rVV10", "program": "dft", "known_error": "In our tests on 74 crystals, 83 quadrupole couplings of various elements lay typically 10% from the measured ones, and within 25% four times in five, though small ones can be far off."}, "notes": ["The gradients are for atoms at rest. Vzz is the tensor's principal value of largest size. A coupling is the size of eQVzz/h, for the isotope's tabulated quadrupole moment Q (Stone, IAEA, INDC(NDS)-0833, 2021). A site's number counts its element's sites in the structure's order.", "Our tests had no ²H, and no ¹⁴N in a molecule. Where water or a CH₃, NH₃ or NH₄ group turns, a measured coupling is an average, and can be far smaller.", "The remaining notes are on the crystal's structure and ground state.", "In a crystal of molecules, the gap in r²SCAN+rVV10 was typically 35 to 45% narrower than by G₀W₀ in our tests."], "caution": "Some of these results are doubtful; see the notes after them.", "values": {"sites": {"C1": {"Vzz_1e21_V_per_m2": 5.14, "asymmetry": 0.13}, "C2": {"Vzz_1e21_V_per_m2": 1.03, "asymmetry": 0.33}, "C3": {"Vzz_1e21_V_per_m2": 1.42, "asymmetry": 0.96}, "C4": {"Vzz_1e21_V_per_m2": -2.39, "asymmetry": 0.07}, "C5": {"Vzz_1e21_V_per_m2": 0.64, "asymmetry": 0.13}, "C6": {"Vzz_1e21_V_per_m2": 3.44, "asymmetry": 0.97}, "C7": {"Vzz_1e21_V_per_m2": 0.92, "asymmetry": 0.36}, "C8": {"Vzz_1e21_V_per_m2": 2.99, "asymmetry": 0.63}, "C9": {"Vzz_1e21_V_per_m2": 3.49, "asymmetry": 0.14}, "C10": {"Vzz_1e21_V_per_m2": 1.49, "asymmetry": 0.96}, "C11": {"Vzz_1e21_V_per_m2": 0.99, "asymmetry": 0.61}, "C12": {"Vzz_1e21_V_per_m2": -2.47, "asymmetry": 0.03}, "C13": {"Vzz_1e21_V_per_m2": 1.26, "asymmetry": 0.49}, "H1": {"Vzz_1e21_V_per_m2": 2.6, "asymmetry": 0.08, "isotope": "2H", "quadrupole_coupling_size_MHz": 0.18, "highest_NQR_line_MHz": 0.138}, "H2": {"Vzz_1e21_V_per_m2": 3.06, "asymmetry": 0.07, "isotope": "2H", "quadrupole_coupling_size_MHz": 0.211, "highest_NQR_line_MHz": 0.162}, "H3": {"Vzz_1e21_V_per_m2": 2.72, "asymmetry": 0.08, "isotope": "2H", "quadrupole_coupling_size_MHz": 0.188, "highest_NQR_line_MHz": 0.144}, "H4": {"Vzz_1e21_V_per_m2": 2.7, "asymmetry": 0.03, "isotope": "2H", "quadrupole_coupling_size_MHz": 0.187, "highest_NQR_line_MHz": 0.141}, "H5": {"Vzz_1e21_V_per_m2": 2.66, "asymmetry": 0.08, "isotope": "2H", "quadrupole_coupling_size_MHz": 0.184, "highest_NQR_line_MHz": 0.141}, "H6": {"Vzz_1e21_V_per_m2": 2.76, "asymmetry": 0.04, "isotope": "2H", "quadrupole_coupling_size_MHz": 0.191, "highest_NQR_line_MHz": 0.145}, "H7": {"Vzz_1e21_V_per_m2": 2.82, "asymmetry": 0.03, "isotope": "2H", "quadrupole_coupling_size_MHz": 0.195, "highest_NQR_line_MHz": 0.148}, "H8": {"Vzz_1e21_V_per_m2": 2.72, "asymmetry": 0.07, "isotope": "2H", "quadrupole_coupling_size_MHz": 0.188, "highest_NQR_line_MHz": 0.144}, "H9": {"Vzz_1e21_V_per_m2": 2.78, "asymmetry": 0.03, "isotope": "2H", "quadrupole_coupling_size_MHz": 0.192, "highest_NQR_line_MHz": 0.145}, "H10": {"Vzz_1e21_V_per_m2": 2.82, "asymmetry": 0.03, "isotope": "2H", "quadrupole_coupling_size_MHz": 0.195, "highest_NQR_line_MHz": 0.148}, "H11": {"Vzz_1e21_V_per_m2": 2.82, "asymmetry": 0.03, "isotope": "2H", "quadrupole_coupling_size_MHz": 0.195, "highest_NQR_line_MHz": 0.147}, "H12": {"Vzz_1e21_V_per_m2": 2.41, "asymmetry": 0.07, "isotope": "2H", "quadrupole_coupling_size_MHz": 0.166, "highest_NQR_line_MHz": 0.128}, "H13": {"Vzz_1e21_V_per_m2": 2.82, "asymmetry": 0.03, "isotope": "2H", "quadrupole_coupling_size_MHz": 0.195, "highest_NQR_line_MHz": 0.148}, "H14": {"Vzz_1e21_V_per_m2": 2.67, "asymmetry": 0.08, "isotope": "2H", "quadrupole_coupling_size_MHz": 0.185, "highest_NQR_line_MHz": 0.142}, "H15": {"Vzz_1e21_V_per_m2": 2.77, "asymmetry": 0.08, "isotope": "2H", "quadrupole_coupling_size_MHz": 0.191, "highest_NQR_line_MHz": 0.148}, "H16": {"Vzz_1e21_V_per_m2": 2.93, "asymmetry": 0.06, "isotope": "2H", "quadrupole_coupling_size_MHz": 0.202, "highest_NQR_line_MHz": 0.155}, "H17": {"Vzz_1e21_V_per_m2": 2.75, "asymmetry": 0.02, "isotope": "2H", "quadrupole_coupling_size_MHz": 0.19, "highest_NQR_line_MHz": 0.143}, "H18": {"Vzz_1e21_V_per_m2": 2.73, "asymmetry": 0.03, "isotope": "2H", "quadrupole_coupling_size_MHz": 0.189, "highest_NQR_line_MHz": 0.143}, "O1": {"Vzz_1e21_V_per_m2": 14.8, "asymmetry": 0.36, "isotope": "17O", "quadrupole_coupling_size_MHz": 9.15, "highest_NQR_line_MHz": 2.68}, "O2": {"Vzz_1e21_V_per_m2": -14.9, "asymmetry": 0.03, "isotope": "17O", "quadrupole_coupling_size_MHz": 9.21, "highest_NQR_line_MHz": 2.76}, "N1": {"Vzz_1e21_V_per_m2": 8.02, "asymmetry": 1.0, "isotope": "14N", "quadrupole_coupling_size_MHz": 3.96, "highest_NQR_line_MHz": 3.96}, "N2": {"Vzz_1e21_V_per_m2": -6.82, "asymmetry": 0.48, "Vzz_axis": "at 89° to its shortest bond (to N)", "isotope": "14N", "quadrupole_coupling_size_MHz": 3.37, "highest_NQR_line_MHz": 2.94}, "N3": {"Vzz_1e21_V_per_m2": 8.26, "asymmetry": 0.93, "Vzz_axis": "at 56° to its shortest bond (to C)", "isotope": "14N", "quadrupole_coupling_size_MHz": 4.08, "highest_NQR_line_MHz": 4.01}, "N4": {"Vzz_1e21_V_per_m2": -7.61, "asymmetry": 0.41, "Vzz_axis": "at 89° to its shortest bond (to N)", "isotope": "14N", "quadrupole_coupling_size_MHz": 3.76, "highest_NQR_line_MHz": 3.2}}}, "structure": {"cell": {"a": 7.64, "b": 9.395, "c": 9.617, "alpha": 71.02, "beta": 76.61, "gamma": 75.51}, "sites": [["C", "2i", 0.0225, 0.0774, 0.2877], ["C", "2i", 0.0069, 0.3119, 0.6255], ["C", "2i", 0.1107, 0.7074, 0.236], ["C", "2i", 0.1772, 0.2304, 0.6582], ["C", "2i", 0.2226, 0.0337, 0.3007], ["C", "2i", 0.2234, 0.7151, 0.6989], ["C", "2i", 0.2317, 0.421, 1.0116], ["C", "2i", 0.2775, 0.5549, 0.6792], ["C", "2i", 0.2916, 0.0662, 0.8948], ["C", "2i", 0.306, 0.651, 0.2036], ["C", "2i", 0.3566, 0.2057, 0.5609], ["C", "2i", 0.4086, 0.4028, 0.9097], ["C", "2i", 0.4181, 0.6723, 0.0625], ["H", "2i", -0.0017, 0.0849, 0.1777], ["H", "2i", 0.0257, 0.6247, 0.4835], ["H", "2i", 0.0563, 1.0032, 0.6289], ["H", "2i", 0.1389, 0.3553, 0.9996], ["H", "2i", 0.1576, 0.5004, 0.7162], ["H", "2i", 0.1623, 0.5409, 0.991], ["H", "2i", 0.2438, 0.0264, 0.4114], ["H", "2i", 0.2213, -0.0045, 0.9952], ["H", "2i", 0.2774, 0.9215, 0.2813], ["H", "2i", 0.2552, 0.3812, 0.1266], ["H", "2i", 0.3002, 0.1162, 0.2186], ["H", "2i", 0.324, 0.5632, 0.5605], ["H", "2i", 0.3443, 0.2652, 0.4449], ["H", "2i", 0.3737, 0.1299, 0.923], ["H", "2i", 0.3809, -0.008, 0.8302], ["H", "2i", 0.3778, 0.7299, 0.9548], ["H", "2i", 0.4086, 0.0835, 0.5719], ["H", "2i", 0.4595, 0.2494, 0.5895], ["O", "2i", 0.0469, 0.7715, 0.6888], ["O", "2i", 0.3257, 0.7826, 0.7205], ["N", "2i", 0.0193, 0.7951, 0.1244], ["N", "2i", 0.1547, 0.1685, 0.8083], ["N", "2i", 0.4033, 0.5687, 0.3126], ["N", "2i", 0.4231, 0.4619, 0.7592]], "relaxed_in": "r²SCAN+rVV10", "starting_structure": "a measured one from the Crystallography Open Database"}, "ground_state": {"method": "r²SCAN+rVV10", "program": "dft", "energy_above_hull_meV_per_atom": 189, "magnetic_order": "none"}, "notes_on_the_results": {"notes": ["By Löwdin's projections, N1's p orbital along the axis of Vzz holds 0.99 electrons, and the two across it 1.41 each on average; N3's p orbital along the axis of Vzz holds 0.98 electrons, and the two across it 1.41 each on average; N4's p orbital along the axis of Vzz holds 1.50 electrons, and the two across it 1.13 each on average. These counts move charge from anions to cations, so they compare only between sites with like neighbours, and to about 0.03 electron. In our tests such counts followed large changes of a gradient, but not always those of about 10%.", "Where the asymmetry is near 1, Vzz's sign and axis say little.", "The remaining notes are on the crystal's structure and ground state.", "Its volume ends 8% smaller than in the measured structure from which it began. The calculation leaves out thermal and zero-point expansion."]}, "run_times": {"this_property": ["r²SCAN+rVV10 single point with electric field gradients (74 atoms, 64 k-points): 42 s on 16 vCPUs (Intel Xeon).", "r²SCAN+rVV10 single point (74 atoms, 64 k-points): 60 s on 16 vCPUs (Intel Xeon).", "Together these used 27 vCPU-minutes."]}}